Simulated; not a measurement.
{"formula": "Ir8PdZnB6", "space_group": "Pmmm", "property": "optical response and colour of a metal", "method": {"name": "r²SCAN", "program": "dft", "known_error": "In our tests on 21 metals, its reflectance near 633 nm missed the measured one by 4 percentage points in the median, but by 19 to 28 in copper, TiN and AuAl₂, and in an earlier test by 38 in VN."}, "notes": ["The spectrum is that of independent particles, without local fields or spin–orbit coupling. The free electrons' damping isn't calculated, but taken as 0.1 eV. The transitions between bands are smeared by 0.1 eV, and their lifetimes, which would smooth peaks and dips, are left out.", "A reflectance is a flat surface's at normal incidence, and the colour is that of its mirror reflection in daylight. They and ε are means over polarisations. The film is free-standing and has that mean ε, and the sunlight is AM1.5G. The sphere is far smaller than the wavelength, and a value for a range is a mean over photon energy.", "The lowest plasmon is taken as the first energy at which ε₁ rises through zero with an ε₂ under 2, or under 5 if that zero is sharp."], "values": {"unscreened_plasma_energy_of_free_electrons_eV": 5.36, "least_unscreened_plasma_energy_over_polarisations_eV": 2.43, "polarisation_of_plasmon_and_onset": "along b", "lowest_plasmon_eV": null, "interband_onset_eV": null, "reflectance_percent": {"450 nm": 47, "550 nm": 45, "633 nm": 48, "650 nm": 49}, "permittivity_at_633_nm": {"ε1": 2.1, "ε2": 16}, "interband_ε2": {"0.5 eV": 51, "0.75 eV": 35, "1 eV": 24, "1.25 eV": 20, "1.5 eV": 16, "2 eV": 15, "3 eV": 15, "5 eV": 11}, "colour_CIELAB": {"L*": 73, "a*": 2, "b*": -1, "C*": 2}, "sunlight_absorbed_by_an_opaque_piece_percent": 42, "daylight_through_a_10_nm_film_percent": 29, "width_of_hyperbolic_range_eV": 0.0, "absorption_of_a_small_sphere_in_water_um2_per_um3": {"400 to 700 nm": 14, "700 to 1350 nm": 6.6}, "mean_interband_ε2_from_800_to_2500_nm": 27}, "structure": {"cell": {"a": 2.789, "b": 2.824, "c": 23.534}, "sites": [["Ir", "2q", 0, 0, 0.3053], ["Ir", "2r", 0, 0.5, 0.4169], ["Ir", "2s", 0.5, 0, 0.1957], ["Ir", "2t", 0.5, 0.5, 0.0876], ["Pd", "1a", 0, 0, 0], ["Zn", "1d", 0.5, 0, 0.5], ["B", "2q", 0, 0, 0.1264], ["B", "2s", 0.5, 0, 0.3794], ["B", "2t", 0.5, 0.5, 0.2624]], "relaxed_in": "r²SCAN", "starting_structure": "a calculated one, made by putting other elements into a structure from the Materials Project or the Crystallography Open Database and relaxing it with the learned potential PET-OMat"}, "ground_state": {"method": "r²SCAN", "program": "dft", "energy_above_hull_meV_per_atom": 49, "magnetic_order": "none"}, "notes_on_the_results": {"notes": ["The free electrons' plasma energy is 5.36 eV (6.1 along a, 6.6 along b and 2.4 along c). The plasmon is given for light polarised along b, where the crystal conducts best. That polarisation's ε₁ first rises through zero at 2.01 eV, but with an ε₂ of 12 that is too damped to count as a plasmon. That polarisation has no plasmon up to 24 eV.", "For light polarised along b, the ε₂ of the transitions between bands is already over 1 at 0.3 eV, the lowest energy that is looked at, so no onset is given.", "At 633 nm, by axis, ε is 1.8 + 15i along a, −0.74 + 12i along b and 5.3 + 20i along c. Depending on the polarisation, it reflects 46% along a, 47% along b and 50% along c, a contrast of 4 points.", "The absorption of a small sphere of it in water has no strong, clear peak between 0.5 and 5 eV, but rises to 45 μm² per μm³ by 5 eV. The sphere's plasmon needs ε₁ near −3.5 and a small ε₂.", "From 3.61 eV to 5.34 eV, ε₁ is negative for one polarisation and positive for another, and that is the widest of several such stretches. But to count as hyperbolic it has to be larger in size than ε₂ in both, and no such range is 0.05 eV wide. Within that stretch it comes nearest at 4.28 eV, where ε is 4.0 + 12i along a, 2.8 + 12i along b and −1.3 + 12i along c."]}, "run_times": {"this_property": ["r²SCAN single point with independent-particle optics (16 atoms, 338 k-points, 202 bands, k·p interpolation between the k-points): 8.1 min on 4 vCPUs (AMD EPYC)."]}}